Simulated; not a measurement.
{"formula": "Mg4ZrAg5", "space_group": "P4/mmm", "property": "relaxed structure and formation energy", "method": {"name": "r²SCAN", "program": "dft", "known_error": "On alloys and other crystals with few anions or none in our tests, it missed measured formation enthalpies by 0.05 eV per atom and volumes by 1.5% on average. Its competing phases and elements may have used any of our builds. Put on one zero, their energies agreed within 0.13 meV per atom in nine of ten, but about one magnetic run in fifty ended in another state."}, "notes": ["A learned potential took the relaxation's first steps, and DFT finished it. No distortion of lower symmetry was looked for, except any that an order of spins or orbitals brings, so the crystal may be unstable against one.", "The hull is built from a list of measured and predicted phases of these elements, in the same method. Most of those were relaxed by a learned potential and then loosely by DFT, which in a few left the potential's cell as it was.", "In our tests the cohesive energies of 22 transition metals missed by 0.4 eV per atom on average, and a compound carries its elements' errors in proportion.", "The states at the Fermi level are averaged over about 0.1 eV.", "A label such as Mg1 counts that element's sites, in the structure's order.", "The formation energy is relative to hcp Mg, ω-Zr (lower in r²SCAN than its usual form) and fcc Ag.", "Our list of phases has no other structure of this formula, so none was compared.", "r²SCAN can give a metal moments that are too large, or that the real one lacks, and can choose the wrong order."], "caution": "Some of these results are doubtful; see the notes after them.", "structure": {"cell": {"a": 3.247, "c": 17.48}, "sites": [["Mg", "2g", 0, 0, 0.2074], ["Mg", "2g", 0, 0, 0.403], ["Zr", "1a", 0, 0, 0], ["Ag", "1d", 0.5, 0.5, 0.5], ["Ag", "2h", 0.5, 0.5, 0.1115], ["Ag", "2h", 0.5, 0.5, 0.3057]], "relaxed_in": "r²SCAN", "before_relaxation": {"source": "a calculated one from the Alexandria database", "space_group": "P4/mmm", "cell": {"a": 3.339, "c": 16.927}, "sites": [["Mg", "2g", 0, 0, 0.207], ["Mg", "2g", 0, 0, 0.4029], ["Zr", "1a", 0, 0, 0], ["Ag", "1d", 0.5, 0.5, 0.5], ["Ag", "2h", 0.5, 0.5, 0.111], ["Ag", "2h", 0.5, 0.5, 0.3067]]}}, "values": {"formation_energy_eV_per_atom": -0.171, "energy_above_hull_meV_per_atom": 22, "cohesive_energy_eV_per_atom": 2.86, "band_gap_eV": 0.0, "states_at_fermi_level_per_eV_per_atom": 0.37, "unenhanced_sommerfeld_coefficient_mJ_per_K2_per_mol_of_atoms": 0.87, "density_g_per_cm3": 6.56, "volume_Å3_per_atom": 18.43, "magnetic_order": "ferromagnetic", "kind_of_order_is_decided_in_this_method": false, "net_moment_μB_per_formula_unit": 0.77, "dimensions_of_bonding": 3, "is_polar": false, "nearest_neighbours_Å": {"Mg–Ag": 2.84, "Zr–Ag": 3.01}, "neighbours": {"Mg1": "8 Ag (4 at 2.84 and 4 at 2.87 Å) and 4 Mg at 3.25 Å", "Mg2": "8 Ag (4 at 2.85 and 4 at 2.86 Å) and 4 Mg at 3.25 Å", "Zr": "8 Ag at 3.01 Å and 4 Zr at 3.25 Å", "Ag1": "8 Mg at 2.85 Å and 4 Ag at 3.25 Å", "Ag2": "4 Mg at 2.84 Å, 4 Zr at 3.01 Å and 4 Ag at 3.25 Å", "Ag3": "8 Mg (4 at 2.86 and 4 at 2.87 Å) and 4 Ag at 3.25 Å"}, "shortest_distances_of_other_pairs_Å": {"Mg–Zr": 3.63}, "lowest_mixture_of_other_formulas": [{"formula": "MgAg", "space_group": "Pm-3m", "share_of_atoms": 0.8, "formation_energy_eV_per_atom": -0.211, "structure_is_from": "the Materials Project"}, {"formula": "ZrAg", "space_group": "P4/nmm", "share_of_atoms": 0.2, "formation_energy_eV_per_atom": -0.123, "structure_is_from": "the Materials Project"}], "energy_above_that_mixture_meV_per_atom": 22}, "notes_on_the_results": {"notes": ["The magnetic order is undecided, since the lowest states are too close to rank with confidence."]}, "run_times": {"relaxation_and_ground_state": ["The learned potential PET-MAD, first guess at the structure, which DFT may not use (10 atoms): 17 s on 4 vCPUs (AMD EPYC).", "r²SCAN single point, 6 runs (10 atoms): from 9 s (162 k-points, light settings) to 20 s (256 k-points, spin-polarised, light settings) on 4 vCPUs (AMD EPYC), summing to 90 s.", "r²SCAN single point, 9 runs (spin-polarised): from 15 s (20 atoms, 128 k-points, light settings) to 1.9 min (40 atoms, 128 k-points) on 16 vCPUs (AMD EPYC), summing to 5.9 min.", "r²SCAN relaxation, 3 runs (spin-polarised): from 17 s (10 atoms, 256 k-points, 4 steps) to 3.0 min (40 atoms, 128 k-points, 5 steps) on 16 vCPUs (AMD EPYC), summing to 5.2 min.", "r²SCAN single point (20 atoms, 98 k-points, spin-polarised, light settings): 26 s on 16 vCPUs (AMD EPYC).", "r²SCAN single point (20 atoms, 81 k-points, spin-polarised, light settings): 55 s on 4 vCPUs (AMD EPYC).", "r²SCAN single point with band energies (10 atoms, 512 k-points, bands at 141 k-points, spin-polarised): 23 s on 16 vCPUs (AMD EPYC).", "Together these used 3.3 vCPU-hours."]}}